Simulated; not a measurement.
{"formula": "La3Mg2RuO9", "space_group": "P2_1/c", "property": "electric field gradients and quadrupole couplings", "method": {"name": "r²SCAN", "program": "dft", "known_error": "In our tests on 74 crystals, none a known magnet or with a U, 83 quadrupole couplings lay typically 10% from the measured ones, but small ones can be far off, and in four salts with nearly degenerate d orbitals Fe's Mössbauer splittings were mostly 1.6 to 3 times too large."}, "notes": ["The gradients are for atoms at rest. Vzz is the tensor's principal value of largest size. A coupling is the size of eQVzz/h, for the isotope's tabulated quadrupole moment Q (Stone, IAEA, INDC(NDS)-0833, 2021). A site's number counts its element's sites in the structure's order.", "The gradients are those of the magnetic state, whose order, uneven filling of the orbitals or slight distortion can give a site a gradient or an asymmetry that the structure's symmetry forbids. Where it makes a site's atoms differ, the largest is given. An NQR line leaves out the hyperfine field of that order, which would split it.", "The remaining notes are on the crystal's structure and ground state.", "r²SCAN can choose the wrong magnetic order, or give one to a crystal that really has none."], "caution": "Some of these results are doubtful; see the notes after them.", "structure": {"cell": {"a": 7.903, "b": 5.634, "c": 18.471, "beta": 115.27}, "sites": [["La", "4e", 0.0805, 0.0409, 0.8427], ["La", "4e", 0.2304, 0.5446, 0.9962], ["La", "4e", 0.4044, 0.0333, 0.1609], ["Mg", "2a", 0, 0, 0], ["Mg", "2b", 0.5, 0, 0], ["Mg", "4e", 0.168, 0.0057, 0.6689], ["Ru", "4e", 0.3318, 0.4997, 0.8325], ["O", "4e", 0.0316, 0.7037, 0.0724], ["O", "4e", 0.0636, 0.0147, 0.3035], ["O", "4e", 0.0659, 0.2053, 0.1003], ["O", "4e", 0.2781, 0.5264, 0.5236], ["O", "4e", 0.282, 0.7061, 0.7401], ["O", "4e", 0.3127, 0.2194, 0.7675], ["O", "4e", 0.3585, 0.7211, 0.4], ["O", "4e", 0.3776, 0.2024, 0.4248], ["O", "4e", 0.4008, 0.0165, 0.6412]], "relaxed_in": "r²SCAN", "starting_structure": "a guess, made by putting other elements into another crystal's structure, and relaxing or resizing it with learned potentials"}, "values": {"sites": {"La1": {"Vzz_1e21_V_per_m2": -8.6, "asymmetry": 0.52, "Vzz_axis": "at 22° to its shortest bond (to O)", "isotope": "139La", "quadrupole_coupling_size_MHz": 42.8, "highest_NQR_line_MHz": 8.92}, "La2": {"Vzz_1e21_V_per_m2": -14.6, "asymmetry": 0.38, "Vzz_axis": "at 33° to its shortest bond (to O)", "isotope": "139La", "quadrupole_coupling_size_MHz": 72.7, "highest_NQR_line_MHz": 15.3}, "La3": {"Vzz_1e21_V_per_m2": -12.6, "asymmetry": 0.61, "Vzz_axis": "at 38° to its shortest bond (to O)", "isotope": "139La", "quadrupole_coupling_size_MHz": 62.6, "highest_NQR_line_MHz": 12.9}, "Mg1": {"Vzz_1e21_V_per_m2": 0.41, "asymmetry": 0.35, "isotope": "25Mg", "quadrupole_coupling_size_MHz": 1.98, "highest_NQR_line_MHz": 0.58}, "Mg2": {"Vzz_1e21_V_per_m2": -2.81, "asymmetry": 0.1, "isotope": "25Mg", "quadrupole_coupling_size_MHz": 13.5, "highest_NQR_line_MHz": 4.06}, "Mg3": {"Vzz_1e21_V_per_m2": 1.25, "asymmetry": 0.1, "isotope": "25Mg", "quadrupole_coupling_size_MHz": 6.01, "highest_NQR_line_MHz": 1.8}, "Ru": {"Vzz_1e21_V_per_m2": 0.45, "asymmetry": 0.72, "isotope": "101Ru", "quadrupole_coupling_size_MHz": 5.06, "highest_NQR_line_MHz": 1.4}, "O1": {"Vzz_1e21_V_per_m2": 1.76, "asymmetry": 0.3, "isotope": "17O", "quadrupole_coupling_size_MHz": 1.09, "highest_NQR_line_MHz": 0.322}, "O2": {"Vzz_1e21_V_per_m2": 5.82, "asymmetry": 0.2, "isotope": "17O", "quadrupole_coupling_size_MHz": 3.6, "highest_NQR_line_MHz": 1.07}, "O3": {"Vzz_1e21_V_per_m2": 1.85, "asymmetry": 0.07, "isotope": "17O", "quadrupole_coupling_size_MHz": 1.14, "highest_NQR_line_MHz": 0.343}, "O4": {"Vzz_1e21_V_per_m2": 0.72, "asymmetry": 0.82, "isotope": "17O", "quadrupole_coupling_size_MHz": 0.447, "highest_NQR_line_MHz": 0.122}, "O5": {"Vzz_1e21_V_per_m2": 5.44, "asymmetry": 0.34, "isotope": "17O", "quadrupole_coupling_size_MHz": 3.36, "highest_NQR_line_MHz": 0.988}, "O6": {"Vzz_1e21_V_per_m2": 5.83, "asymmetry": 0.4, "isotope": "17O", "quadrupole_coupling_size_MHz": 3.61, "highest_NQR_line_MHz": 1.05}, "O7": {"Vzz_1e21_V_per_m2": 5.58, "asymmetry": 0.37, "isotope": "17O", "quadrupole_coupling_size_MHz": 3.46, "highest_NQR_line_MHz": 1.01}, "O8": {"Vzz_1e21_V_per_m2": 5.6, "asymmetry": 0.32, "isotope": "17O", "quadrupole_coupling_size_MHz": 3.47, "highest_NQR_line_MHz": 1.02}, "O9": {"Vzz_1e21_V_per_m2": 5.62, "asymmetry": 0.26, "isotope": "17O", "quadrupole_coupling_size_MHz": 3.48, "highest_NQR_line_MHz": 1.03}}}, "ground_state": {"method": "r²SCAN", "program": "dft", "energy_above_hull_meV_per_atom": 0, "magnetic_order": "antiferromagnetic"}, "notes_on_the_results": {"notes": ["Where the asymmetry is near 1, Vzz's sign and axis say little.", "The remaining notes are on the crystal's structure and ground state.", "Without a U, the gap in r²SCAN of a compound with moments on an open d shell can be several times too narrow.", "The ground state leaves out spin–orbit coupling, which is strong on Ru, and can change or remove the moments, and with them the order and any gap."]}, "run_times": {"this_property": ["r²SCAN single point with electric field gradients (120 atoms, 30 k-points, spin-polarised): 14 min on 16 vCPUs (AMD EPYC)."]}}